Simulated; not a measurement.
{"formula": "Bi2ZnTiO6", "space_group": "P4mm", "property": "electric field gradients and quadrupole couplings", "method": {"name": "r²SCAN+rVV10", "program": "dft", "known_error": "In our tests on 74 crystals, 83 quadrupole couplings of various elements lay typically 10% from the measured ones, and within 25% four times in five, though small ones can be far off."}, "notes": ["The gradients are for atoms at rest. Vzz is the tensor's principal value of largest size. A coupling is the size of eQVzz/h, for the isotope's tabulated quadrupole moment Q (Stone, IAEA, INDC(NDS)-0833, 2021, and for Bi arXiv:2503.19488). A site's number counts its element's sites in the structure's order. The gradients are calculated with harder PAW data than usual, which can change the gradients at elements other than Bi by about a tenth.", "Spin–orbit coupling is left out, which can move the gradients at and beside Bi. In our tests it moved some heavy elements' by next to nothing, and Bi's in Bi₂Se₃ by over half.", "The remaining notes are on the crystal's structure and ground state.", "The gap in r²SCAN+rVV10 is typically 20 to 30% too narrow, by our tests.", "With spin–orbit coupling a gap in r²SCAN+rVV10 is usually too narrow, so it needn't be nearer the real one than the gap without."], "values": {"sites": {"Bi1": {"Vzz_1e21_V_per_m2": -36.2, "asymmetry": 0.0, "Vzz_axis": "along c", "isotope": "209Bi", "quadrupole_coupling_size_MHz": 370, "highest_NQR_line_MHz": 61.6}, "Bi2": {"Vzz_1e21_V_per_m2": -0.64, "asymmetry": 0.0, "Vzz_axis": "along c", "isotope": "209Bi", "quadrupole_coupling_size_MHz": 6.54, "highest_NQR_line_MHz": 1.09}, "Zn": {"Vzz_1e21_V_per_m2": -1.62, "asymmetry": 0.0, "isotope": "67Zn", "quadrupole_coupling_size_MHz": 4.77, "highest_NQR_line_MHz": 1.43}, "Ti": {"Vzz_1e21_V_per_m2": -1.1, "asymmetry": 0.0, "isotope": "49Ti", "quadrupole_coupling_size_MHz": 6.59, "highest_NQR_line_MHz": 1.41}, "O1": {"Vzz_1e21_V_per_m2": -0.92, "asymmetry": 0.0, "isotope": "17O", "quadrupole_coupling_size_MHz": 0.569, "highest_NQR_line_MHz": 0.171}, "O2": {"Vzz_1e21_V_per_m2": -2.45, "asymmetry": 0.0, "isotope": "17O", "quadrupole_coupling_size_MHz": 1.51, "highest_NQR_line_MHz": 0.454}, "O3": {"Vzz_1e21_V_per_m2": -3.69, "asymmetry": 0.54, "isotope": "17O", "quadrupole_coupling_size_MHz": 2.28, "highest_NQR_line_MHz": 0.652}, "O4": {"Vzz_1e21_V_per_m2": 1.87, "asymmetry": 0.43, "isotope": "17O", "quadrupole_coupling_size_MHz": 1.16, "highest_NQR_line_MHz": 0.336}}}, "structure": {"cell": {"a": 3.748, "c": 9.48}, "sites": [["Bi", "1a", 0, 0, 0], ["Bi", "1a", 0, 0, 0.468], ["Zn", "1b", 0.5, 0.5, 0.2083], ["Ti", "1b", 0.5, 0.5, 0.6852], ["O", "1b", 0.5, 0.5, 0.4124], ["O", "1b", 0.5, 0.5, 0.8644], ["O", "2c", 0.5, 0, 0.1252], ["O", "2c", 0.5, 0, 0.6244]], "relaxed_in": "r²SCAN+rVV10", "starting_structure": "a calculated one from the Materials Project"}, "ground_state": {"method": "r²SCAN+rVV10", "program": "dft", "energy_above_hull_meV_per_atom": 69, "magnetic_order": "none"}, "notes_on_the_results": {"notes": ["By Löwdin's projections, Bi1's p orbital along the axis of Vzz holds 0.68 electrons, and the two across it 0.53 each on average; Bi2's p orbital along the axis of Vzz holds 0.55 electrons, and the two across it 0.54 each on average. These counts move charge from anions to cations, so they compare only between sites with like neighbours, and to about 0.03 electron. In our tests an imbalance of under 0.2 electron followed the gradient poorly.", "The remaining notes are on the crystal's structure and ground state.", "Another structure of this formula, one from the Materials Project in space group Cm, lies 28 meV per atom below the crystal."]}, "run_times": {"this_property": ["r²SCAN+rVV10 single point with electric field gradients (10 atoms, 294 k-points, 800 eV cutoff): 60 s on 4 vCPUs (Intel Xeon).", "r²SCAN+rVV10 single point (10 atoms, 294 k-points): 33 s on 4 vCPUs (Intel Xeon).", "Together these used 6.2 vCPU-minutes."]}}